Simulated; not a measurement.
{"formula": "CdZn4Se5", "space_group": "R3m", "property": "barrier to an ion's migration", "of": {"ion": "Zn", "charge": 2, "mechanism": "vacancy", "path": "the easiest"}, "method": {"name": "HSE06 in a supercell, on paths from nudged elastic bands in the learned potential PET-MAD", "program": "The DFT code, with UPET 0.3.1 and ASE 3.30 for the paths", "known_error": "In our tests on 21 barriers of charged defects in insulators, nearly all of them vacancies, HSE06 missed the measured one by 0.16 eV on average and was too low in 17, where r²SCAN missed by 0.13 eV."}, "notes": ["The barrier is the least energy, above the lowest form of one isolated vacancy, at which the hops that were found join into an endless path. The energy to make the vacancy, its binding to other defects, and zero-point motion are left out.", "The supercell has 70 atoms and repeats every 10.7 Å, with the crystal's lattice held. The vacancy is made by removing Zn²⁺, against a uniform background charge, so no polaron goes with it. The lattice is r²SCAN's, and HSE06's own could give another barrier. The potential has no notion of charge, so its own energies may be those of another charge.", "The potential's own figures and the size corrections come from structures that the learned potential PET-MAD relaxed and DFT didn't. The potential was trained on r²SCAN, and has no notion of charge.", "Each energy has its own size correction, for the strain between the defect and its periodic copies, which the potential finds in a cell of 280 atoms. By a sum over point charges, the charge's interaction with its copies makes the barrier too high by about 1.0 eV divided by the static permittivity, which wasn't calculated.", "HSE06 samples the supercell's whole zone with one special k-point.", "An element's sites are numbered in the order in which the structure lists them.", "The search follows a limited number of forms and hops, and can miss a lower path.", "Fixed settings of the search for hops, unless a run says otherwise: BFGS relaxes the defect's forms to 0.015 eV/Å or for 150 steps, whichever comes first. Each hop is first relaxed halfway along, in up to 5 of the roomiest ways past the atoms in between. Only hops that may bear on a barrier, and a few more, get a band, by one of those ways. Another way gets one only if its middle lies below that band's top, so a lower way can be missed. A band starts with 5 to 9 images between its ends, and has springs of 1 eV/Å² and the improved tangent. FIRE moves it to 0.3 eV/Å or for 25 steps, and then, with its top image climbing and looser limits for the others, to 0.04 eV/Å or for 80 steps. A band that passes a resting place is split there. A top image that hasn't settled is then moved on its own, by BFGS. A hop is given up if its ends relax to other places, if over 0.12 eV/Å is left on its top image, or if an atom jumps over 2.2 Å between images. In a larger cell BFGS relaxes each form and saddle to 0.01 eV/Å or for 110 steps, with a saddle kept from moving along its unstable mode, or along its band if none is found. It counts as lost there if its fastest atom's distance to one of its 4 nearest neighbours changes by over 0.3 Å. Any band still running 120 minutes into the search is stopped, and so is any relaxation at 180 minutes.", "Fixed settings of the denser bands in PET-MAD: up to 12 hops that still have no saddle, and may decide the easiest path or the barrier that was asked for, get such bands from two starts, and keep the lower. Those have 7 to 35 images between their ends, whatever number the run has set, and springs of 5 eV/Å². FIRE moves them whole for up to 250 steps, and only then do their top images climb, by BFGS. They are given up 220 minutes into the search, and in this potential the search's other two limits on time are 180 minutes longer than usual.", "Fixed settings of DFT's correction of a hop: it takes up to 10 quasi-Newton steps, which start from the potential's force constants and move no atom over 0.2 Å. They end once the next is predicted to change the energy by under 0.02 eV, or 0.06 after the last that is allowed, and that change is added. A saddle whose first forces reach 0.15 eV/Å (rms) is also tested by a step off it, if any step is left. HSE06 takes its own such steps after the semilocal functional's, from that one's geometry and force constants wherever it has settled the cell.", "The remaining notes are on the crystal's structure and ground state.", "The gap in r²SCAN is typically 20 to 30% too narrow, by our tests."], "caution": "The crystal's structure or ground state is in some doubt; see the notes after the results.", "structure": {"cell": {"a": 4.061, "c": 50.14}, "sites": [["Cd", "3a", 0, 0, 0], ["Zn", "3a", 0, 0, 0.1979], ["Zn", "3a", 0, 0, 0.4018], ["Zn", "3a", 0, 0, 0.5958], ["Zn", "3a", 0, 0, 0.7998], ["Se", "3a", 0, 0, 0.0526], ["Se", "3a", 0, 0, 0.2468], ["Se", "3a", 0, 0, 0.4507], ["Se", "3a", 0, 0, 0.6445], ["Se", "3a", 0, 0, 0.8487]], "relaxed_in": "r²SCAN", "starting_structure": "a calculated one from the Alexandria database"}, "values": {"barrier_eV": 1.28, "path_crosses_the_crystal": "in the ab plane", "hops_calculated_in_DFT": [{"between": "Zn2 and Zn2", "length_Å": 4.06, "direction": "along a", "saddle_above_the_lowest_form_eV": 1.28}, {"between": "Zn2 and Zn4", "length_Å": 4.0, "saddle_above_the_lowest_form_eV": 1.3}, {"between": "Zn3 and Zn3", "length_Å": 4.06, "direction": "along a", "saddle_above_the_lowest_form_eV": 1.39}, {"between": "Zn4 and Zn4", "length_Å": 4.06, "direction": "along a", "saddle_above_the_lowest_form_eV": 1.41}, {"between": "Zn4 and Zn1", "length_Å": 4.0, "saddle_above_the_lowest_form_eV": 1.43}, {"between": "Zn1 and Zn3", "length_Å": 4.0, "saddle_above_the_lowest_form_eV": 1.47}, {"between": "Zn1 and Zn1", "length_Å": 4.06, "direction": "along a", "saddle_above_the_lowest_form_eV": 1.51}], "energy_above_the_lowest_form_eV": {"Zn2": 0.0, "Zn4": 0.11, "Zn3": 0.24}, "neighbours_of_the_moving_ion": {"at_the_limiting_saddle": "3 Se at 2.33 to 2.68 Å, 2 more Se at 2.86 to 3.08 Å and 2 Zn at 3.09 to 3.25 Å", "nearest_other_atom_there": "Se at 3.75 Å", "nearest_Se_there_had_they_not_moved": "2.03 to 2.93 Å", "nearest_Se_when_it_is_on_its_lattice_site": "4 at 2.47 Å"}, "size_correction_in_the_barrier_eV": -0.06, "by_the_learned_potential_alone": {"barrier_eV": 1.29, "energies_along_the_limiting_hop_without_size_correction_eV": [0.0, 0.21, 0.61, 1.13, 1.35, 1.06, 0.5, 0.08, 0.0], "limiting_hop_bows_by_Å": 0.7}}, "ground_state": {"method": "r²SCAN", "program": "dft", "energy_above_hull_meV_per_atom": 17, "magnetic_order": "none"}, "notes_on_the_results": {"notes": ["As the potential relaxes it, without DFT, the vacancy is lowest at Zn2. It is 0.09 eV higher at Zn4, 0.15 eV higher at Zn3 and 0.15 eV higher at Zn1.", "For the vacancy, DFT's energy is that of a structure which the potential relaxed and DFT didn't, since DFT's forces on it were already small.", "For comparison, r²SCAN by the DFT code puts the limiting saddle 1.27 eV above the same form of the vacancy, with the same correction for the cell's size, where HSE06 has 1.28. r²SCAN's forces were already small for the vacancy, which it left as the potential had relaxed it.", "On the vacancy as the potential had relaxed it, HSE06 found forces of 0.06 eV/Å (rms), for which the change from relaxing, under 0.02 eV, was only estimated. On the saddle as r²SCAN had relaxed it, HSE06 found forces of 0.07 eV/Å (rms), for which the change from relaxing, under 0.02 eV, was only estimated.", "Of 10 candidate hops, the potential has a finished band for 7. Those with no finished band include one from Zn2 to Zn4, of 5.70 Å, whose roughly relaxed middle lies at 1.90 eV.", "In the supercell the potential has 1.35 eV for the saddle that limits its own easiest path, and on the same structures, with no atom moved, a second potential, PET-OMat, has 1.27 eV.", "The remaining notes are on the crystal's structure and ground state.", "Another structure of this formula, one from the Materials Project in space group I-4m2, lies 8 meV per atom below the crystal."]}, "run_times": {"this_property": ["HSE06 single point, 14 runs: from 13 s (10 atoms, 25 k-points) to 2.5 min (69 atoms, 1 k-point, charged cell) on 16 vCPUs (AMD EPYC), summing to 27 min.", "r²SCAN single point, 17 runs: from 7 s (10 atoms, 25 k-points) to 68 s (69 atoms, 1 k-point, charged cell) on 4 vCPUs (AMD EPYC), summing to 11 min.", "The learned potential PET-MAD, relaxations and nudged elastic bands for a vacancy's hops, then single points of the smaller cell in PET-OMat (69 atoms, at least 7 paths, minima and saddles relaxed again with 279 atoms): 2.8 min on 16 vCPUs (Intel Xeon).", "The learned potential PET-MAD, finite-difference Hessian to precondition DFT's steps, 10 runs (69 atoms): 41 to 68 s each on 4 vCPUs (AMD EPYC), summing to 9.0 min.", "Together these used 9.4 vCPU-hours."]}}